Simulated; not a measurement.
{"formula": "Y2NiP", "space_group": "Amm2", "property": "magnetic ground state among collinear orders", "method": {"name": "r²SCAN", "program": "dft", "known_error": "On metals with no moment on V to Ni or in an f shell in our tests, it told rightly whether a magnet has a net moment or is an antiferromagnet in 4 of 7, gave moments to 7 of 18 that have no magnetic order, and made weak magnets' moments several times too large. Its competing phases and elements may have used any of our builds. Put on one zero, their energies agreed within 0.13 meV per atom in nine of ten, but about one magnetic run in fifty ended in another state."}, "notes": ["The moments are spins alone, and a site's is that within a sphere whose radius is about 0.4 of its atom's shortest bond.", "A label such as Y1 counts that element's sites, in the structure's order.", "The polarisation is averaged over about 0.1 eV.", "This is the lowest state found from seven collinear starts."], "caution": "Some of these results are doubtful; see the notes after them.", "values": {"magnetic_order": "ferromagnetic", "kind_of_order_is_decided_in_this_method": false, "net_moment_μB_per_formula_unit": 0.17, "magnetisation_T": 0.024, "site_moments_μB": {"Y1": 0.04}, "spin_polarisation_at_fermi_level_percent": 28}, "structure": {"cell": {"a": 3.977, "b": 3.908, "c": 10.457}, "sites": [["Y", "2a", 0, 0, 0], ["Y", "2b", 0.5, 0, 0.2785], ["Ni", "2a", 0, 0, 0.7095], ["P", "2b", 0.5, 0, 0.5694]], "relaxed_in": "r²SCAN", "starting_structure": "a calculated one from the Alexandria database"}, "ground_state": {"method": "r²SCAN", "program": "dft", "energy_above_hull_meV_per_atom": 67}, "notes_on_the_results": {"notes": ["Its moments are too faint for the states to be ranked, so the kind of order isn't decided.", "DFT often gives a metal weak moments that the real one lacks, so this one's may not be real."]}}